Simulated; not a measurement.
{"formula": "Ca2Pd4ZnSn3", "space_group": "P-4m2", "property": "Mössbauer parameters", "of": {"nucleus": "119Sn"}, "method": {"name": "r²SCAN", "program": "dft", "known_error": "In our tests its isomer shifts missed 27 measured ones by 0.12 mm/s on average, and its splittings were typically a quarter off, and too large for tin(II)."}, "notes": ["The parameters are for atoms at rest. Velocities are for the γ ray of 23.87 keV. The splitting has the sign of eQVzz, for the excited level's tabulated quadrupole moment Q of −132 mb (Stone, IAEA, INDC(NDS)-0833, 2021). A site's number counts its element's sites in the structure's order.", "The isomer shift is against CaSnO₃ or SnO₂, from the density at the nucleus by a straight line that is fitted to the measured shifts of 27 sites. How well it ranks similar crystals hasn't been tested.", "Spin–orbit coupling is left out, which can move the gradients at and beside Sn. In our tests it moved some heavy elements' by next to nothing, and Bi's in Bi₂Se₃ by over half."], "structure": {"cell": {"a": 4.484, "c": 10.686}, "sites": [["Ca", "2g", 0, 0.5, 0.2501], ["Pd", "1a", 0, 0, 0], ["Pd", "1b", 0.5, 0.5, 0], ["Pd", "2g", 0, 0.5, 0.626], ["Zn", "1c", 0.5, 0.5, 0.5], ["Sn", "1d", 0, 0, 0.5], ["Sn", "2g", 0, 0.5, 0.8686]], "relaxed_in": "r²SCAN", "starting_structure": "a calculated one from the Alexandria database"}, "values": {"sites": {"Sn1": {"isomer_shift_mm_per_s": 1.76, "quadrupole_splitting_mm_per_s": 0.49, "Vzz_1e21_V_per_m2": -5.93, "asymmetry": 0, "Vzz_axis": "along c"}, "Sn2": {"isomer_shift_mm_per_s": 1.78, "quadrupole_splitting_mm_per_s": 0.14, "Vzz_1e21_V_per_m2": -1.65, "asymmetry": 0.55, "Vzz_axis": "along c (towards a neighbouring Pd)"}}, "mean_isomer_shift_mm_per_s": 1.77}, "ground_state": {"method": "r²SCAN", "program": "dft", "energy_above_hull_meV_per_atom": 52, "magnetic_order": "none"}, "notes_on_the_results": {"notes": ["At Sn2, a coarser mesh of k-points changes the quadrupole splitting by 0.02 mm/s.", "By Löwdin's projections, Sn1's valence shell holds 1.46 s and 3.20 p electrons, of which the p orbital along the axis of Vzz holds 1.08 electrons, and the two across it 1.06 each on average; Sn2's valence shell holds 1.43 s and 2.97 p electrons, of which the p orbital along the axis of Vzz holds 0.96 electrons, and the two across it 1.00 each on average. These counts move charge from anions to cations, so they compare only between sites with like neighbours, and to about 0.03 electron. In our tests an imbalance of under 0.2 electron followed the gradient poorly. In a few test crystals an s electron was worth about +3.6 mm/s of shift, and a p electron −0.4."]}, "run_times": {"this_property": ["r²SCAN single point with electric field gradients (10 atoms, 1,960 k-points): 31 s on 16 vCPUs (AMD EPYC).", "r²SCAN single point with electric field gradients (10 atoms, 864 k-points): 45 s on 4 vCPUs (AMD EPYC).", "r²SCAN single point (10 atoms, 384 k-points): 48 s on 4 vCPUs (AMD EPYC).", "Together these used 14 vCPU-minutes."]}}